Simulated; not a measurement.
{"formula": "SrCaNF", "space_group": "R3m", "property": "infrared spectrum", "method": {"name": "r²SCAN, from the harmonic vibrations at Γ and the Born charges", "program": "dft", "known_error": "In our tests of r²SCAN on 200 measured infrared and Raman lines of 41 crystals, half of the frequencies were within 1.6% and nine in ten within 7%, soft ones worst, but no intensity was compared with a measurement."}, "notes": ["By symmetry, the optical modes are 3A1 + 3E, seen in both Raman and infrared spectra.", "Only a few kinds of bond are examined in naming a mode's motion, so it may also stretch others.", "The lines are at their harmonic, transverse frequencies. Stability away from Γ wasn't calculated. Intensities are areas, averaged over directions and for a mole of the formula as it's written. A relative one has the largest as 100. Brackets give the direction of the field that is absorbed. Only the main shares of the kinetic energy are given.", "The remaining notes are on the crystal's structure and ground state.", "The gap in r²SCAN is typically 20 to 30% too narrow, by our tests."], "structure": {"cell": {"a": 3.575, "c": 18.539}, "sites": [["Sr", "3a", 0, 0, 0], ["Ca", "3a", 0, 0, 0.1896], ["N", "3a", 0, 0, 0.5899], ["F", "3a", 0, 0, 0.7687]], "relaxed_in": "r²SCAN", "starting_structure": "a calculated one from the Alexandria database"}, "values": {"infrared_active_lines": 6, "strongest_line_cm-1": 322, "its_intensity_km_per_mol": 1909, "total_intensity_km_per_mol": 2694, "highest_polar_longitudinal_frequency_cm-1": 542, "lines": [{"frequency_cm-1": 111, "symmetry": "E (⊥ c)", "relative_intensity": 12, "raman_active": true, "kinetic_energy": "F 87%"}, {"frequency_cm-1": 140, "symmetry": "E (⊥ c)", "relative_intensity": 0, "raman_active": true, "kinetic_energy": "Ca 61%, Sr 37%"}, {"frequency_cm-1": 173, "symmetry": "A1 (∥ c)", "relative_intensity": 18, "raman_active": true, "kinetic_energy": "F 81%"}, {"frequency_cm-1": 294, "symmetry": "A1 (∥ c)", "relative_intensity": 1, "raman_active": true, "kinetic_energy": "Ca 68%, Sr 30%"}, {"frequency_cm-1": 322, "symmetry": "E (⊥ c)", "relative_intensity": 100, "raman_active": true, "kinetic_energy": "N 89%", "motion": "stretches Ca–N and Sr–N"}, {"frequency_cm-1": 488, "symmetry": "A1 (∥ c)", "relative_intensity": 10, "raman_active": true, "kinetic_energy": "N 88%", "motion": "stretches Sr–N and Ca–N"}]}, "ground_state": {"method": "r²SCAN", "program": "dft", "energy_above_hull_meV_per_atom": 72, "magnetic_order": "none"}, "notes_on_the_results": {"notes": ["The Born charges, as means over directions and each element's atoms, are 2.17 for Sr, 2.17 for Ca, −2.87 for N and −1.47 for F. A line's dipole needn't follow from the mean Born charges, since their principal values run from −3.40 to −1.81 for N and from −1.95 to −1.23 for F."]}, "run_times": {"this_property": ["r²SCAN DFPT Γ-point phonons, permittivity and Born charges with their ground state (4 atoms, 256 k-points, further k-points of its own for the field's response): 29 s on 4 vCPUs (Intel Xeon)."]}}